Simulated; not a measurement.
{"formula": "HfO2", "space_group": "Pca2_1", "property": "a dopant's or impurity's charge states, levels and formation energy", "of": {"defect": "Ag on Hf's site"}, "series": ["Guests on Hf's site in HfO2 (Pca2_1)", "Ag on Hf's site in different crystals"], "results": {"r²SCAN": {"method": {"name": "r²SCAN supercell at one k-point, searched from several starting structures in PBEsol, corrected for its size, and set against HSE06's band edges, with the energies of the states that are stable or nearly so from a larger supercell of 192 atoms", "program": "VASP 6.6.1 for the supercells and the alignment of the band edges, and our DFT code for the host's permittivities, gap in HSE06 and competing phases, with our own scripts for the search, the relaxations and the size correction", "known_error": "As it's run here, against 33 measured levels of 4d and 5d metals on a site (21 in Si or Ge), this method was 0.18 eV off on average, or 14% of the gap (35% at worst), and mostly too high, where guessing mid-gap is 26% off. Any that it didn't find in the gap (5) count as at its edge. That passed our mark. The tests of the method as it's run here weren't blind: the calculation, and our rules for which values count, were refined after results on those cases had been seen, though nothing was fitted to them. Formation energies were checked only for 8 interstitial 3d metals in Si, and were 0.43 eV (16%) from measured ones on average, and mostly too low.", "formation_energies": "They are VASP's, all lowered by 0.07 eV, which is our DFT code's difference from it on single points at a charge of −3, each with its own elements. That is because VASP's PAW files here are lighter. At a charge of +1 the shifted energy still lies about 0.16 eV above our DFT code's."}, "values": {"host_band_gap_in_HSE06_eV": 6.08, "stable_charges": [1, 0, -1, -2, -3], "transition_levels": [{"charges": "+1/0", "above_valence_band_eV": 0.72, "below_conduction_band_eV": 5.37}, {"charges": "0/-1", "above_valence_band_eV": 1.34, "below_conduction_band_eV": 4.74}, {"charges": "-1/-2", "above_valence_band_eV": 2.0, "below_conduction_band_eV": 4.08}, {"charges": "-2/-3", "above_valence_band_eV": 3.03, "below_conduction_band_eV": 3.06}], "formation_energy_with_fermi_level_at_valence_band_top_eV": {"+1": 3.26, "0": 3.98, "-1": 5.32, "-2": 7.32, "-3": 10.35}, "formation_energy_with_fermi_level_in_mid_gap_eV": 1.23, "growth_for_these_energies": {"favours_the_defect": "most", "chemical_potentials_from_elements_at_0_K_eV": {"Ag": 0.0, "Hf": -9.15}, "in_equilibrium_with": ["elemental Ag", "O₂ gas at 1000 K and 1 bar"]}, "unpaired_electrons": {"+1": 0, "0": 1, "-1": null, "-2": 1, "-3": 0}, "capture_of_a_carrier": {"charge_before": -2, "captures": "electron", "zero_phonon_line_eV": 3.06, "relaxation_energy_eV": 0.95, "mean_phonon_energy_meV": 63, "huang_rhys_factor": 15.0, "classical_barrier_to_nonradiative_capture_eV": 1.17, "emission_peak_if_radiative_eV": 2.11, "emission_width_at_300_K_eV": 0.63}}, "bader_charges": {"method": "Bader's partition of r²SCAN's density in our DFT code, on VASP's structures and spins, in units of e. They are usually much smaller than formal charges.", "by_the_cell's_charge": {"+1": {"guest": 1.45, "atom_that_it_replaces": 2.74, "nearest_neighbours": [{"element": "O", "count": 6, "mean_charge": -1.12, "in_the_perfect_crystal": -1.37}]}, "0": {"guest": 1.34, "atom_that_it_replaces": 2.74, "nearest_neighbours": [{"element": "O", "count": 5, "mean_charge": -1.15, "in_the_perfect_crystal": -1.37}]}, "−1": {"guest": 1.24, "atom_that_it_replaces": 2.74, "nearest_neighbours": [{"element": "O", "count": 5, "mean_charge": -1.22, "in_the_perfect_crystal": -1.37}]}, "−2": {"guest": 1.05, "atom_that_it_replaces": 2.74, "nearest_neighbours": [{"element": "O", "count": 6, "mean_charge": -1.29, "in_the_perfect_crystal": -1.37}]}, "−3": {"guest": 0.69, "atom_that_it_replaces": 2.74, "nearest_neighbours": [{"element": "O", "count": 7, "mean_charge": -1.32, "in_the_perfect_crystal": -1.37}]}}}, "second_code": {"method": "Our DFT code repeated the stable states in r²SCAN as single points on VASP's structures and spins, with its own PAW files and its own energies of the elements. It then searched each for a lower electronic state, with the spin free and the atoms held. The structures, the band edges, any change in a larger supercell and any hydrogen-like estimate are taken from the first calculation, so those aren't checked.", "levels_above_valence_band": {"(+1/0)": {"VASP_eV": 0.72, "dft_eV": 0.74, "difference_as_percent_of_the_gap": 0.4}, "(0/−1)": {"VASP_eV": 1.34, "dft_eV": 1.36, "difference_as_percent_of_the_gap": 0.3}, "(−1/−2)": {"VASP_eV": 2.0, "dft_eV": 2.07, "difference_as_percent_of_the_gap": 1.1}, "(−2/−3)": {"VASP_eV": 3.03, "dft_eV": 3.08, "difference_as_percent_of_the_gap": 0.9}}, "formation_energy_from_the_elements_in_mid_gap": {"VASP_eV": 10.44, "dft_eV": 10.37, "difference_as_percent": -0.7}, "search_by_charge": {"+1": "It found no state more than 0.05 eV lower.", "0": "It found no state more than 0.05 eV lower.", "−1": "It found no state more than 0.05 eV lower.", "−2": "It found no state more than 0.05 eV lower.", "−3": "It found no state more than 0.05 eV lower."}}, "g0w0": {"method": "Our DFT code ran G₀W₀ from r²SCAN, without spin–orbit coupling, on the host's own cell, with a k-mesh of 3×3×3, and on the defect's closed shells, with the supercell's 96 sites and one k-point. A closed shell's quasiparticle gives the level with the atoms held, and our own code corrects that for the cell's size, taking its charge as a point. VASP's energy of the relaxation that follows is added where an electron leaves, and subtracted where one arrives. A level that takes several electrons at once is the mean of its steps. These levels weren't converged in the cell's size or checked against measurements, and a d or f level can depend strongly on the functional from which G₀W₀ starts.", "host's_gap_eV": 6.45, "levels": {"(+1/0)": {"r²SCAN's_level_as_percent_of_HSE06's_gap": 12, "doubt": "Our DFT code warned of this quasiparticle, or it mixes several of r²SCAN's orbitals.", "G₀W₀'s_level_above_its_valence_band_eV": 0.68, "as_percent_of_its_gap": 11, "steps": [{"from_charge": 1, "to_charge": 0, "G₀W₀'s_level_with_the_atoms_held_eV": 1.31, "r²SCAN's_relaxation_energy_eV": 0.6, "change_in_a_larger_supercell_eV": -0.03}]}, "(0/−1)": {"r²SCAN's_level_as_percent_of_HSE06's_gap": 22, "G₀W₀'s_level_above_its_valence_band_eV": 1.19, "as_percent_of_its_gap": 19, "steps": [{"from_charge": -1, "to_charge": 0, "G₀W₀'s_level_with_the_atoms_held_eV": 0.58, "r²SCAN's_relaxation_energy_eV": 0.62}]}, "(−1/−2)": {"r²SCAN's_level_as_percent_of_HSE06's_gap": 33, "G₀W₀'s_level_above_its_valence_band_eV": 1.9, "as_percent_of_its_gap": 29, "steps": [{"from_charge": -1, "to_charge": -2, "G₀W₀'s_level_with_the_atoms_held_eV": 2.9, "r²SCAN's_relaxation_energy_eV": 0.96, "change_in_a_larger_supercell_eV": -0.03}]}, "(−2/−3)": {"r²SCAN's_level_as_percent_of_HSE06's_gap": 50, "G₀W₀'s_level_above_its_valence_band_eV": 3.0, "as_percent_of_its_gap": 46, "steps": [{"from_charge": -3, "to_charge": -2, "G₀W₀'s_level_with_the_atoms_held_eV": 2.06, "r²SCAN's_relaxation_energy_eV": 0.94}]}}}}, "HSE06": {"method": {"name": "HSE06 supercell at one k-point, with the atoms relaxed from where r²SCAN left them after a search in PBEsol, and also from where the other hybrid did, and corrected for its size, with r²SCAN's changes of energy in a larger supercell of 192 atoms", "program": "Our DFT code, after the semilocal runs in VASP 6.6.1, with our own scripts for the search, the relaxations and the size correction", "known_error": "As it's run here, against 33 measured levels of 4d and 5d metals on a site (21 in Si or Ge), this method was 0.12 eV off on average, or 10% of the gap (32% at worst), and mostly too high, where guessing mid-gap is 26% off. Any that it didn't find in the gap (6) count as at its edge. That passed our mark. The tests of the method as it's run here weren't blind: the calculation, and our rules for which values count, were refined after results on those cases had been seen, though nothing was fitted to them."}, "values": {"host_band_gap_eV": 6.09, "stable_charges": [1, 0, -1, -2, -3], "transition_levels": [{"charges": "+1/0", "above_valence_band_eV": 0.57, "below_conduction_band_eV": 5.53}, {"charges": "0/-1", "above_valence_band_eV": 1.15, "below_conduction_band_eV": 4.95}, {"charges": "-1/-2", "above_valence_band_eV": 1.85, "below_conduction_band_eV": 4.24}, {"charges": "-2/-3", "above_valence_band_eV": 2.98, "below_conduction_band_eV": 3.11}], "capture_of_a_carrier": {"charge_before": -2, "captures": "electron", "zero_phonon_line_eV": 3.11, "relaxation_energy_eV": 1.09, "mean_phonon_energy_meV": 67, "huang_rhys_factor": 16.1, "classical_barrier_to_nonradiative_capture_eV": 0.94, "emission_peak_if_radiative_eV": 2.02, "emission_width_at_300_K_eV": 0.69}}}, "DD-RSH-CAM": {"method": {"name": "DD-RSH-CAM supercell at one k-point, with the atoms relaxed from where r²SCAN left them after a search in PBEsol, and also from where the other hybrid did, and corrected for its size, with r²SCAN's changes of energy in a larger supercell of 192 atoms", "program": "Our DFT code, after the semilocal runs in VASP 6.6.1, with our own scripts for the search, the relaxations and the size correction", "known_error": "As it's run here, against 31 measured levels of 4d and 5d metals on a site (21 in Si or Ge), this method was 0.17 eV off on average, or 13% of the gap (32% at worst), and mostly too high, where guessing mid-gap is 25% off. Any that it didn't find in the gap (6) count as at its edge. That passed our mark. It gave no value for 2 more. The tests of the method as it's run here weren't blind: the calculation, and our rules for which values count, were refined after results on those cases had been seen, though nothing was fitted to them."}, "values": {"host_band_gap_eV": 7.12, "stable_charges": [1, 0, -1, -2, -3], "transition_levels": [{"charges": "+1/0", "above_valence_band_eV": 1.33, "below_conduction_band_eV": 5.79}, {"charges": "0/-1", "above_valence_band_eV": 1.86, "below_conduction_band_eV": 5.26}, {"charges": "-1/-2", "above_valence_band_eV": 2.17, "below_conduction_band_eV": 4.96}, {"charges": "-2/-3", "above_valence_band_eV": 3.48, "below_conduction_band_eV": 3.65}], "capture_of_a_carrier": {"charge_before": -2, "captures": "electron", "zero_phonon_line_eV": 3.65, "relaxation_energy_eV": 1.2, "mean_phonon_energy_meV": 69, "huang_rhys_factor": 17.5, "classical_barrier_to_nonradiative_capture_eV": 1.24, "emission_peak_if_radiative_eV": 2.44, "emission_width_at_300_K_eV": 0.73}}}}, "formation_energy_from_the_elements_in_mid_gap": {"about": "The guest comes from its element at 0 K, and any atom that it replaces returns to its own, so no compound limits their chemical potentials. The Fermi level is in the middle of HSE06's gap, and each method has its own lowest charge there. The elements have r²SCAN's structures and magnetic orders in each method, but for weak moments and moves worth under 0.05 eV, and any change that r²SCAN found in a larger supercell is added in each. Unless it's noted otherwise, the r²SCAN and rev-vdW-DF2 values are VASP's, shifted by our DFT code's difference from it on single points in r²SCAN. The HSE06 value comes from the same code and supercells as its levels, with no dispersion forces. The rev-vdW-DF2 value comes from single points in VASP on r²SCAN's structures and spins, at each charge within 0.5 eV of the lowest in r²SCAN. HSE06's and rev-vdW-DF2's formation energies haven't been checked against measurements. HSE06's value rests on elemental Hf, and a hybrid is poorly suited to a metal with partly filled d bands.", "r²SCAN": {"program": "VASP, shifted towards our DFT code", "charge": -3, "energy_eV": 10.37}, "HSE06": {"program": "our DFT code", "charge": -3, "energy_eV": 10.59, "by_charge_with_fermi_level_at_valence_band_top_eV": {"+1": 13.19, "0": 13.75, "−1": 14.9, "−2": 16.75, "−3": 19.73}}, "rev-vdW-DF2": {"program": "VASP, shifted towards our DFT code", "charge": -3, "energy_eV": 9.97}, "agreement": {"on_the_sign": "they agree", "spread_eV": 0.62, "spread_as_percent_of_the_mean_size": 6}}, "explaining_quantities": {"about": "These are for the first supercell, and the charges that came out stable, except those whose energy is only an estimate. Each functional relaxes from the last one's structure, and stops once it's predicted to gain under 8 meV more (16 in r²SCAN, after its first step), so distances may be a few hundredths of an Å off its own minimum, or still the last one's. One k-point can split bonds that should be equal, by as much as 6% for a soft centre in a narrow gap, and so a splitting of that size doesn't show a real distortion. A guest's move off its site may be false too. Orbitals are Kohn–Sham ones at the supercell's one k-point, which misses the band edges, and count from that functional's own valence-band top with no correction for the cell's charge, so they aren't transition levels. The nearest atoms needn't all be bonded.", "host_band_edges_on_r²SCAN's_structure_with_the_mean_potentials_aligned": {"r²SCAN": {"valence_band_top_eV": 0.0, "conduction_band_bottom_eV": 4.9}, "HSE06": {"valence_band_top_eV": -0.73, "conduction_band_bottom_eV": 5.36}}, "host_static_permittivity_in_r²SCAN_principal_values": [19.2, 22.0, 23.7], "r²SCAN": {"moments_and_shares": "within VASP's atomic spheres", "nearest_atoms_of_the_replaced_atom_Å": {"O": [2.03, 2.11, 2.13, 2.13, 2.14, 2.23, 2.26]}, "by_charge": {"+1": {"nearest_atoms_Å": {"O": [2.04, 2.06, 2.08, 2.08, 2.1, 2.29, 2.73]}, "guest_off_its_site_Å": 0.27, "largest_move_of_a_host_atom_Å": 0.25, "the_cell's_moment_μB": 0, "highest_filled_orbital": {"eV": -0.1, "percent_on_the_guest": 0}, "lowest_empty_orbital": {"eV": 0.31, "percent_on_the_guest": 26}}, "0": {"nearest_atoms_Å": {"O": [2.03, 2.05, 2.09, 2.09, 2.24, 2.49, 2.69]}, "guest_off_its_site_Å": 0.24, "largest_move_of_a_host_atom_Å": 0.39, "the_cell's_moment_μB": 1, "moment_on_the_guest_μB": 0.22, "highest_filled_orbital": {"eV": 0.0, "percent_on_the_guest": 15}, "lowest_empty_orbital": {"eV": 0.78, "percent_on_the_guest": 27}}, "-1": {"is_settled": false, "no_atom_moved_in_this_functional": true, "nearest_atoms_Å": {"O": [2.01, 2.05, 2.1, 2.11, 2.43, 2.6, 2.71]}, "guest_off_its_site_Å": 0.23, "largest_move_of_a_host_atom_Å": 0.57, "the_cell's_moment_μB": 0, "highest_filled_orbital": {"eV": 0.4, "percent_on_the_guest": 26}, "lowest_empty_orbital": {"eV": 1.32, "percent_on_the_guest": 42}}, "-2": {"nearest_atoms_Å": {"O": [2.1, 2.18, 2.22, 2.27, 2.42, 2.54, 2.64]}, "guest_off_its_site_Å": 0.17, "largest_move_of_a_host_atom_Å": 0.5, "the_cell's_moment_μB": 1, "moment_on_the_guest_μB": 0.48, "highest_filled_orbital": {"eV": 0.9, "percent_on_the_guest": 41}, "lowest_empty_orbital": {"eV": 1.9, "percent_on_the_guest": 53}}, "-3": {"nearest_atoms_Å": {"O": [2.19, 2.32, 2.34, 2.47, 2.47, 2.5, 2.56]}, "guest_off_its_site_Å": 0.1, "largest_move_of_a_host_atom_Å": 0.46, "the_cell's_moment_μB": 0, "highest_filled_orbital": {"eV": 2.03, "percent_on_the_guest": 67}, "lowest_empty_orbital": {"eV": 5.03, "percent_on_the_guest": 0}}}}, "HSE06": {"moments_and_shares": "Hirshfeld's and Voronoi's, in our DFT code", "nearest_atoms_of_the_replaced_atom_Å": {"O": [2.03, 2.11, 2.13, 2.13, 2.14, 2.23, 2.25]}, "by_charge": {"+1": {"nearest_atoms_Å": {"O": [2.0, 2.05, 2.06, 2.49, 2.52, 2.71]}, "guest_off_its_site_Å": 0.24, "largest_move_of_a_host_atom_Å": 0.68, "the_cell's_moment_μB": 0, "highest_filled_orbital": {"eV": -0.1, "percent_on_the_guest": 1}, "lowest_empty_orbital": {"eV": 1.7, "percent_on_the_guest": 5}}, "0": {"nearest_atoms_Å": {"O": [1.99, 2.0, 2.06, 2.06, 2.24, 2.55, 2.7]}, "guest_off_its_site_Å": 0.26, "largest_move_of_a_host_atom_Å": 0.43, "the_cell's_moment_μB": 1, "moment_on_the_guest_μB": 0.19, "highest_filled_orbital": {"eV": -0.03, "percent_on_the_guest": 6}, "lowest_empty_orbital": {"eV": 1.89, "percent_on_the_guest": 19}}, "-1": {"nearest_atoms_Å": {"O": [1.99, 2.02, 2.07, 2.09, 2.42, 2.58, 2.7]}, "guest_off_its_site_Å": 0.22, "largest_move_of_a_host_atom_Å": 0.56, "the_cell's_moment_μB": 0, "highest_filled_orbital": {"eV": 0.41, "percent_on_the_guest": 18}, "lowest_empty_orbital": {"eV": 2.62, "percent_on_the_guest": 40}}, "-2": {"nearest_atoms_Å": {"O": [2.08, 2.15, 2.21, 2.26, 2.41, 2.54, 2.63]}, "guest_off_its_site_Å": 0.18, "largest_move_of_a_host_atom_Å": 0.49, "the_cell's_moment_μB": 1, "moment_on_the_guest_μB": 0.53, "highest_filled_orbital": {"eV": 0.85, "percent_on_the_guest": 31}, "lowest_empty_orbital": {"eV": 3.27, "percent_on_the_guest": 52}}, "-3": {"nearest_atoms_Å": {"O": [2.18, 2.32, 2.34, 2.46, 2.47, 2.5, 2.55]}, "guest_off_its_site_Å": 0.1, "largest_move_of_a_host_atom_Å": 0.45, "the_cell's_moment_μB": 0, "highest_filled_orbital": {"percent_on_the_guest": 57}, "lowest_empty_orbital": {"eV": 6.22, "percent_on_the_guest": 0}}}}, "DD-RSH-CAM": {"moments_and_shares": "Hirshfeld's and Voronoi's, in our DFT code", "nearest_atoms_of_the_replaced_atom_Å": {"O": [2.03, 2.11, 2.12, 2.13, 2.14, 2.23, 2.27]}, "by_charge": {"+1": {"nearest_atoms_Å": {"O": [2.04, 2.06, 2.5, 2.54, 2.72]}, "guest_off_its_site_Å": 0.23, "largest_move_of_a_host_atom_Å": 0.68, "the_cell's_moment_μB": 0, "highest_filled_orbital": {"eV": -0.11, "percent_on_the_guest": 0}, "lowest_empty_orbital": {"eV": 3.34, "percent_on_the_guest": 5}}, "0": {"nearest_atoms_Å": {"O": [1.99, 2.05, 2.06, 2.48, 2.59, 2.72]}, "guest_off_its_site_Å": 0.24, "largest_move_of_a_host_atom_Å": 0.67, "the_cell's_moment_μB": 1, "moment_on_the_guest_μB": 0.05, "highest_filled_orbital": {"eV": -0.07, "percent_on_the_guest": 2}, "lowest_empty_orbital": {"eV": 3.56, "percent_on_the_guest": 39}}, "-1": {"nearest_atoms_Å": {"O": [2.09, 2.13, 2.13, 2.16, 2.2, 2.48, 2.67]}, "guest_off_its_site_Å": 0.23, "largest_move_of_a_host_atom_Å": 0.27, "the_cell's_moment_μB": 2, "moment_on_the_guest_μB": 0.77, "highest_filled_orbital": {"eV": 0.24, "percent_on_the_guest": 20}, "lowest_empty_orbital": {"eV": 3.42, "percent_on_the_guest": 32}}, "-2": {"nearest_atoms_Å": {"O": [2.08, 2.15, 2.21, 2.25, 2.4, 2.53, 2.65]}, "guest_off_its_site_Å": 0.17, "largest_move_of_a_host_atom_Å": 0.48, "the_cell's_moment_μB": 1, "moment_on_the_guest_μB": 0.57, "highest_filled_orbital": {"eV": 0.69, "percent_on_the_guest": 25}, "lowest_empty_orbital": {"eV": 4.52, "percent_on_the_guest": 55}}, "-3": {"nearest_atoms_Å": {"O": [2.2, 2.32, 2.36, 2.46, 2.47, 2.5, 2.56]}, "guest_off_its_site_Å": 0.1, "largest_move_of_a_host_atom_Å": 0.45, "the_cell's_moment_μB": 0, "highest_filled_orbital": {"eV": 1.72, "percent_on_the_guest": 52}, "lowest_empty_orbital": {"eV": 7.25, "percent_on_the_guest": 0}}}}}, "structure": {"host": {"relaxed_in": "r²SCAN", "relaxed_by": "our DFT code", "cell": {"a": 5.246, "b": 5.03, "c": 5.059}, "sites": [["Hf", "4a", 0.0325, 0.2329, 0], ["O", "4a", 0.1329, 0.4299, 0.3604], ["O", "4a", 0.2322, 0.9611, 0.75]], "starting_structure": "a calculated one from the Materials Project"}, "defect_in_r²SCAN": {"supercell_vectors_Å": [[10.492, 0.0, 0.0], [5.246, -10.06, 0.0], [5.246, 0.0, -10.118]], "the_16_nearest_atoms_from_the_guest_by_charge_Å": {"+1": [["O", 1.62, 0.9, -0.86], ["O", -0.98, 1.6, -0.85], ["O", 1.1, -1.41, 1.06], ["O", -1.5, -1.05, 1.0], ["O", 0.37, 0.9, 1.85], ["O", 0.91, -1.48, -1.49], ["O", -1.88, -1.2, -1.57], ["O", -2.24, 1.62, 1.64], ["Hf", 2.2, -0.08, 2.36], ["Hf", -0.5, -2.43, 2.34], ["Hf", 2.11, -0.11, -2.73], ["Hf", 2.49, -2.45, -0.23], ["O", 0.38, 0.9, -3.45], ["Hf", -0.54, 2.69, 2.38], ["Hf", 2.48, 2.66, -0.18], ["Hf", -0.54, -2.41, -2.71]], "0": [["O", -0.96, 1.58, -0.85], ["O", 1.64, 0.86, -0.86], ["O", -1.48, -1.06, 1.02], ["O", 1.13, -1.41, 1.05], ["O", 0.44, 0.88, 2.01], ["O", 1.07, -1.63, -1.54], ["O", -1.8, -1.24, -1.57], ["O", -2.18, 1.6, 1.66], ["Hf", 2.25, -0.12, 2.38], ["Hf", -0.45, -2.44, 2.32], ["Hf", 2.16, -0.17, -2.72], ["Hf", 2.52, -2.47, -0.24], ["O", 0.44, 0.87, -3.44], ["Hf", -0.49, 2.66, 2.41], ["Hf", 2.53, 2.6, -0.17], ["Hf", -0.45, -2.44, -2.68]], "-1, not settled": [["O", -0.94, 1.57, -0.84], ["O", 1.66, 0.83, -0.87], ["O", 1.13, -1.43, 1.05], ["O", -1.49, -1.08, 1.03], ["O", 0.47, 0.86, 2.22], ["O", 1.15, -1.72, -1.58], ["O", -1.8, -1.29, -1.57], ["O", -2.17, 1.57, 1.68], ["Hf", 2.22, -0.12, 2.42], ["Hf", -0.43, -2.45, 2.31], ["Hf", 2.17, -0.2, -2.71], ["Hf", 2.55, -2.48, -0.22], ["O", 0.45, 0.84, -3.44], ["Hf", -0.45, 2.57, 2.45], ["Hf", 2.54, 2.56, -0.16], ["Hf", -0.42, -2.46, -2.67]], "-2": [["O", -0.96, 1.66, -0.85], ["O", 1.76, 0.91, -0.9], ["O", -1.51, -1.14, 1.15], ["O", 1.21, -1.52, 1.19], ["O", 0.51, 0.87, 2.2], ["O", 1.17, -1.69, -1.5], ["O", -1.76, -1.28, -1.5], ["O", -2.13, 1.57, 1.73], ["Hf", 2.23, -0.14, 2.46], ["Hf", -0.39, -2.44, 2.38], ["Hf", 2.21, -0.16, -2.63], ["Hf", 2.56, -2.45, -0.13], ["O", 0.49, 0.88, -3.4], ["Hf", -0.38, -2.44, -2.6], ["Hf", -0.41, 2.56, 2.49], ["Hf", 2.57, 2.56, -0.11]], "-3": [["O", -0.94, 1.79, -0.84], ["O", -1.52, -1.18, 1.31], ["O", 1.89, 1.03, -0.93], ["O", 0.55, 0.88, 2.24], ["O", 1.31, -1.59, 1.35], ["O", 1.23, -1.64, -1.42], ["O", -1.72, -1.26, -1.42], ["O", -2.09, 1.6, 1.8], ["Hf", 2.25, -0.13, 2.51], ["Hf", 2.26, -0.1, -2.55], ["Hf", -0.33, -2.41, 2.47], ["Hf", -0.32, -2.4, -2.51], ["O", 0.55, 0.94, -3.36], ["Hf", 2.6, -2.4, -0.04], ["Hf", -2.62, -2.44, -0.01], ["Hf", -0.35, 2.57, 2.54]]}}}, "notes": {"on all the methods": ["Charges from +1 to −3 were calculated, in a supercell of 96 atoms whose images lie 10.5 Å apart. There, at one mean-value k-point, away from Γ, VASP relaxed 100 defect structures with PBEsol, and then, with r²SCAN, the best at each charge that the defect held. A relaxation stops, often at its first step in the second functional, once it is predicted to gain under 4 meV more in the first or 8 meV in the second (16 after its first step), and that gain is counted. One that runs out of steps may have up to 50 meV left. The size correction (after Kumagai and Oba) uses a static permittivity of 19 to 24 by axis. Of the structures in PBEsol, 28 began from random distortions, at charges of +1, 0, −1, −2 and −3. Where PBEsol left other forms near the best there, the lowest few were relaxed in r²SCAN too. Next, four in PBEsol began from the best structure of a nearby charge. Last, at +1, 16 in PBEsol began with two of the host's O atoms joined. That stage found no clearly lower state that is counted.", "Only the nearest neighbours are listed, so longer bonds may be left out.", "Every value leaves out spin–orbit coupling, which in r²SCAN narrows the host's gap by 0.05 eV (1%).", "The host was relaxed with its symmetry kept. On a coarser k-mesh that both codes took, VASP's gap with the supercell's PAW files differs from our DFT code's in HSE06 by −0.092 eV (−1.5%), and in DD-RSH-CAM by −0.169 eV (−2.4%). The conduction-band bottom is set by our DFT code's gap, so depths below it from VASP's cells would change by as much against VASP's own.", "DD-RSH-CAM's share of exact exchange comes from the electronic permittivity in r²SCAN, and wasn't made self-consistent. Fitted to the screening in the random-phase approximation on r²SCAN's bands, its inverse range is 1.53 Å⁻¹.", "The search can still miss a lower structure. In 91 settled defects of a random sample, twelve further random starting structures at each charge that they held lowered the least energy at some Fermi level by over 0.1 eV in 11, in r²SCAN's first supercell. The median of those falls was 0.4 eV (17% of the gap), and the largest 1.9 eV. Counting unstable charges too, 27 of 424 states fell by over 0.1 eV. This record's values include no such further random structures.", "To scale any error here, 0.1 eV is 1.6% of this crystal's gap in HSE06. The tests and other runs of ours that the methods' notes cite mostly used earlier builds of the programs."], "on r²SCAN": ["Aligned by the mean electrostatic potential, HSE06's valence-band top lies 0.73 eV below r²SCAN's, and its conduction-band bottom 0.46 eV above r²SCAN's, whose gap is 4.90 eV with the supercell's settings. Unless it is said below, a deep level stays put while those edges move, so its depth changes by that edge's shift.", "With r²SCAN, VASP also relaxed the states that are stable or nearly so in a larger supercell, of 192 atoms whose images lie 14.3 Å apart, and corrected them likewise. That changed their energies by +0.03 eV at +1, 0.00 eV at 0, −0.01 eV at −1, −0.04 eV at −2 and −0.04 eV at −3. The results include those changes, while the structures and the relaxation that follows a capture are the first cell's. Any other charge takes the change of the nearest one that was repeated. Counting from the valence-band top, the first cell alone gave (+1/0) at 0.75 eV; (0/−1) at 1.35 eV; (−1/−2) at 2.03 eV; (−2/−3) at 3.03 eV.", "At a charge of −3, it has 7 O at 2.19 to 2.56 Å, where Hf had 7 O at 2.03 to 2.24 Å. At a charge of −2, with one unpaired electron and 49% of the atoms' spin on one Ag, it has 6 O at 2.10 to 2.54 Å, where Hf had 7 O at 2.03 to 2.24 Å (of which 1 O is now 2.64 Å away). At a charge of −1, it has 5 O at 2.01 to 2.43 Å, where Hf had 7 O at 2.03 to 2.24 Å (of which 2 O are now 2.60 to 2.71 Å away). At a charge of 0, with one unpaired electron and 63% of the atoms' spin on one O and one Ag, it has 5 O at 2.03 to 2.24 Å, where Hf had 7 O at 2.03 to 2.24 Å (of which 2 O are now 2.49 to 2.69 Å away). At a charge of +1, it has 6 O at 2.04 to 2.29 Å, where Hf had 7 O at 2.03 to 2.24 Å (of which 1 O is now 2.73 Å away), and lies 0.3 Å off the site.", "At a charge of −2 the defect can capture an electron from the conduction-band bottom, which frees 3.06 eV. The atoms then move, by 2.2 amu^½ Å in mass-weighted distance, and give 0.95 eV to phonons, so the emission peaks at 2.11 eV. Of that relaxation, 0.30 eV is the correction for the cell's size, mostly for the ions' polarisation beyond it. The motion and its forces are only those within the cell. By the forces that set off that motion, the phonons' mean energy is 63 meV, and so the Huang–Rhys factor is 15. That makes the band 0.58 eV wide at half its height in the cold, and 0.63 eV at 300 K. The two states' parabolas cross 1.2 eV up, which is the classical barrier to capture without light. Any error in HSE06's gap passes into these energies. Stiff modes rule the phonons' mean energy, so the Huang–Rhys factor is a lower bound. This isn't the light of a transition within Ag's own d or f shells, which wasn't calculated. The electron is taken from its band's edge, though by this method it first traps itself in this crystal, by 0.36 eV, which would lower the zero-phonon line by as much. In our tests of an earlier version of this method in GaN, emission peaks were 0.15 to 0.9 eV too low, or 4 to 26% of its gap.", "At a charge of +1 at least one starting structure didn't settle, or moved atoms too far out for this cell, and is left out. Where Ag has a partly filled d or f shell, its levels are less sure, since r²SCAN misplaces such a shell. The spin isn't settled, since in the first supercell, with two unpaired electrons the charge of −1 lies only about 0.15 eV higher than with none.", "O₂ is taken as no richer than at 1000 K and 1 bar, and all else is at 0 K. With the Fermi level less than 2.63 eV below the conduction-band bottom its energy is below zero, so it would form until it had pushed the Fermi level back.", "The level (+1/0) lies inside r²SCAN's own valence band, and would leave the gap if it moved with that edge to HSE06's. By this method, the last hole at a charge of +1 is bound hardly more deeply, if at all, than one that traps itself in the perfect crystal, which gains 0.57 eV with its self-interaction avoided. So it may belong or pass to the host, and that charge may not be stable. HSE06 often makes so wide a gap too narrow, by a few tenths of an eV or, in the widest, by over 2 eV, so levels may lie further from one edge or both than is given, and one just inside the true gap may be missed. The edges' error also passes into the formation energies of charged states, and of those with a shallow or localised carrier.", "The chemical potentials rest on energies at 0 K in r²SCAN, by our DFT code, of the elements, the host and any competing phases, each relaxed within its symmetry and searched for lower magnetic states in small cells. Those phases were picked from lists of known and predicted crystals by earlier calculations and learned potentials' estimates, so one may have been missed. Unmeasured cells that seem to be only the host with a little of the guest weren't counted."], "on HSE06": ["Our DFT code then relaxed the perfect cell and nine of the defect's structures in HSE06, on the same lattice. The perfect cell's atoms moved by up to 0.01 Å, which gained 0.01 eV, and the defect's structures were given the same moves beforehand. The valence-band top and the gap of 6.09 eV are HSE06's by our DFT code for the crystal's own cell, whose atoms were relaxed likewise, but on a k-mesh and with its symmetry kept. That widened the gap by 0.01 eV.", "At each structure's end our DFT code searched for a lower electronic state, with the net spin free. The atoms were held in that search, so it can miss a state that is lower only once they have moved. For the states that count it found none more than 0.03 eV lower.", "At a charge of +1 the defect was also relaxed from the structure and spin that it has in DD-RSH-CAM, which gave the state that counts, whose gain on relaxing is from there. At a charge of 0 the defect was also relaxed from the structure and spin that it has in DD-RSH-CAM, which gave no clearly lower state that it holds tightly. At a charge of −1 the defect was also relaxed from the structure and spin that it has in DD-RSH-CAM, which gave no clearly lower state that it holds tightly.", "With r²SCAN, VASP also relaxed the states that are stable or nearly so in a larger supercell, of 192 atoms whose images lie 14.3 Å apart, and corrected them likewise. That changed their energies by +0.03 eV at +1, 0.00 eV at 0, −0.01 eV at −1, −0.04 eV at −2 and −0.04 eV at −3. HSE06 wasn't run in that cell, and its energies at those charges are given the same changes. Any other charge takes the change of the nearest one that was repeated.", "As the Fermi level rises through the gap, the defect's charge goes from +1 to 0, then −1, then −2, then −3. (+1/0) lies 0.57 eV above the valence-band top and 5.53 eV below the conduction-band bottom. (0/−1) lies 1.15 eV above the valence-band top and 4.95 eV below the conduction-band bottom. (−1/−2) lies 1.85 eV above the valence-band top and 4.24 eV below the conduction-band bottom. (−2/−3) lies 2.98 eV above the valence-band top and 3.11 eV below the conduction-band bottom.", "Counting from the valence-band top, the study from r²SCAN's energies, in HSE06's gap of 6.08 eV on r²SCAN's structure, has (+1/0) at 0.72 eV; (0/−1) at 1.34 eV; (−1/−2) at 2.00 eV; (−2/−3) at 3.03 eV.", "At a charge of −3, it has 7 O at 2.18 to 2.55 Å, where Hf had 7 O at 2.03 to 2.24 Å. At a charge of −2, with one unpaired electron and 52% of the atoms' spin on one Ag, it has 5 O at 2.08 to 2.41 Å, where Hf had 7 O at 2.03 to 2.24 Å (of which 2 O are now 2.54 to 2.63 Å away). At a charge of −1, it has 5 O at 1.99 to 2.42 Å, where Hf had 7 O at 2.03 to 2.24 Å (of which 2 O are now 2.58 to 2.70 Å away). At a charge of 0, with one unpaired electron and 53% of the atoms' spin on one O, it has 5 O at 1.99 to 2.24 Å, where Hf had 7 O at 2.03 to 2.24 Å (of which 2 O are now 2.55 to 2.70 Å away), and lies 0.3 Å off the site.", "The defect's own relaxation in HSE06 gained 0.04 eV at +1, 0.08 eV at 0, 0.04 eV at −1, 0.02 eV at −2 and 0.01 eV at −3.", "At a charge of −2 the defect can capture an electron from the conduction-band bottom, which frees 3.11 eV. The atoms then move, by 2.3 amu^½ Å in mass-weighted distance, and give 1.09 eV to phonons, so the emission peaks at 2.02 eV. Of that relaxation, 0.29 eV is the correction for the cell's size, mostly for the ions' polarisation beyond it. The motion and its forces are only those within the cell. By the forces that set off that motion, the phonons' mean energy is 67 meV, and so the Huang–Rhys factor is 16. That makes the band 0.64 eV wide at half its height in the cold, and 0.69 eV at 300 K. The two states' parabolas cross 0.94 eV up, which is the classical barrier to capture without light. Any error in HSE06's gap passes into these energies. Stiff modes rule the phonons' mean energy, so the Huang–Rhys factor is a lower bound. This isn't the light of a transition within Ag's own d or f shells, which wasn't calculated. This hybrid's light, as it's calculated here, wasn't checked against measurement.", "At a charge of +1 at least one starting structure didn't settle, or moved atoms too far out for this cell, and is left out. Where Ag has a partly filled d or f shell, its levels are less sure, since its starting structures and spins come from semilocal functionals, and a hybrid too can misplace such a shell.", "In the study in r²SCAN, the last hole at a charge of +1 is bound hardly more deeply, if at all, than one that traps itself in the perfect crystal, which gains 0.57 eV with its self-interaction avoided. So it may belong or pass to the host, and that charge may not be stable. HSE06 often makes so wide a gap too narrow, by a few tenths of an eV or, in the widest, by over 2 eV, so levels may lie further from one edge or both than is given, and one just inside the true gap may be missed.", "The search can miss holes that are trapped on separate anions, and the hybrid was given a further start for them only where its notes say so, on one choice of atoms. So a state with several holes may lie lower than any here, by some tenths of an eV or more, which would move or add levels on the valence band's side."], "on DD-RSH-CAM": ["Our DFT code then relaxed the perfect cell and eight of the defect's structures in DD-RSH-CAM, on the same lattice. The perfect cell's atoms moved by up to 0.01 Å, which gained 0.03 eV, and the defect's structures were given the same moves beforehand. The valence-band top and the gap of 7.12 eV are DD-RSH-CAM's by our DFT code for the crystal's own cell, whose atoms were relaxed likewise, but on a k-mesh and with its symmetry kept. That widened the gap by 0.03 eV. DD-RSH-CAM's share of exact exchange falls from 100% at short range to 21% at long range, which is the inverse of the crystal's electronic permittivity, and is half way between at 0.3 Å. Where a band edge is made of d levels whose shell isn't full, DD-RSH-CAM's gap can be far too wide: by 1 to 3 eV in the monoxides from MnO to NiO (Liu et al., 2020, J. Phys.: Condens. Matter 32, 015502). In our tests it is 0.7 eV too wide in TiO₂, whose shell is empty, and in LiCoO₂, whose cobalt has no moment, it is 6.5 eV where HSE06 gives 4.2.", "At each structure's end our DFT code searched for a lower electronic state, with the net spin free. The atoms were held in that search, so it can miss a state that is lower only once they have moved. At a charge of +1 the state that counts is that search's, with opposed moments and no net spin, and lies 0.88 eV below the state with no net spin from which the search began, which is part of its gain on relaxing.", "At a charge of +1 the defect was also relaxed from the structure and spin that it has in HSE06, which gave no clearly lower state that it holds tightly. At a charge of 0 the defect was also relaxed from the structure and spin that it has in HSE06, which gave no clearly lower state that it holds tightly.", "With r²SCAN, VASP also relaxed the states that are stable or nearly so in a larger supercell, of 192 atoms whose images lie 14.3 Å apart, and corrected them likewise. That changed their energies by +0.03 eV at +1, 0.00 eV at 0, −0.01 eV at −1, −0.04 eV at −2 and −0.04 eV at −3. DD-RSH-CAM wasn't run in that cell, and its energies at those charges are given the same changes. Any other charge takes the change of the nearest one that was repeated.", "As the Fermi level rises through the gap, the defect's charge goes from +1 to 0, then −1, then −2, then −3. (+1/0) lies 1.33 eV above the valence-band top and 5.79 eV below the conduction-band bottom. (0/−1) lies 1.86 eV above the valence-band top and 5.26 eV below the conduction-band bottom. (−1/−2) lies 2.17 eV above the valence-band top and 4.96 eV below the conduction-band bottom. (−2/−3) lies 3.48 eV above the valence-band top and 3.65 eV below the conduction-band bottom.", "Counting from the valence-band top, the study from r²SCAN's energies, in HSE06's gap of 6.1 eV, has (+1/0) at 0.72 eV; (0/−1) at 1.34 eV; (−1/−2) at 2.00 eV; (−2/−3) at 3.03 eV. That puts (+1/0) 5.37 eV, (0/−1) 4.74 eV, (−1/−2) 4.08 eV and (−2/−3) 3.06 eV below HSE06's conduction-band bottom.", "At a charge of −3, it has 7 O at 2.20 to 2.56 Å, where Hf had 7 O at 2.03 to 2.25 Å. At a charge of −2, with one unpaired electron and 55% of the atoms' spin on one Ag, it has 6 O at 2.08 to 2.53 Å, where Hf had 7 O at 2.03 to 2.25 Å (of which 1 O is now 2.65 Å away). At a charge of −1, with two unpaired electrons and 59% of the atoms' spin on one Ag and one O, it has 6 O at 2.09 to 2.48 Å, where Hf had 7 O at 2.03 to 2.25 Å (of which 1 O is now 2.67 Å away).", "The defect's own relaxation in DD-RSH-CAM gained 1.16 eV at +1, 0.24 eV at 0, 0.06 eV at −1, 0.02 eV at −2 and 0.01 eV at −3.", "At a charge of −2 the defect can capture an electron from the conduction-band bottom, which frees 3.65 eV. The atoms then move, by 2.4 amu^½ Å in mass-weighted distance, and give 1.20 eV to phonons, so the emission peaks at 2.44 eV. Of that relaxation, 0.29 eV is the correction for the cell's size, mostly for the ions' polarisation beyond it. The motion and its forces are only those within the cell. By the forces that set off that motion, the phonons' mean energy is 69 meV, and so the Huang–Rhys factor is 18. That makes the band 0.68 eV wide at half its height in the cold, and 0.73 eV at 300 K. The two states' parabolas cross 1.2 eV up, which is the classical barrier to capture without light. Any error in DD-RSH-CAM's gap passes into these energies. Stiff modes rule the phonons' mean energy, so the Huang–Rhys factor is a lower bound. This isn't the light of a transition within Ag's own d or f shells, which wasn't calculated. This hybrid's light, as it's calculated here, wasn't checked against measurement.", "At a charge of +1 at least one starting structure didn't settle, or moved atoms too far out for this cell, and is left out. Where Ag has a partly filled d or f shell, its levels are less sure, since its starting structures and spins come from semilocal functionals, and a hybrid too can misplace such a shell.", "In the study in r²SCAN, the last hole at a charge of +1 is bound hardly more deeply, if at all, than one that traps itself in the perfect crystal, which gains 0.57 eV with its self-interaction avoided. So it may belong or pass to the host, and that charge may not be stable.", "The search can miss holes that are trapped on separate anions, and the hybrid was given a further start for them only where its notes say so, on one choice of atoms. So a state with several holes may lie lower than any here, by some tenths of an eV or more, which would move or add levels on the valence band's side."]}, "run_times": ["HSE06 single point, with a search for lower states, in our DFT code (96 atoms): 877 s on 8 vCPUs (AMD EPYC).", "HSE06 relaxation, with a search for lower states, in our DFT code (96 atoms): 593 s on 8 vCPUs (AMD EPYC).", "HSE06 band edges of the host in our DFT code (12 atoms): 23 s on 16 vCPUs (AMD EPYC).", "HSE06 relaxation of the host's own cell in our DFT code (12 atoms): 108 s on 8 vCPUs (Intel Xeon).", "HSE06 band edges of the host in our DFT code (12 atoms): 85 s on 8 vCPUs (Intel Xeon).", "HSE06 relaxation, with a search for lower states, in our DFT code, 9 runs (96 atoms): 23 to 55 s each on one H200.", "DD-RSH-CAM single point, with a search for lower states, in our DFT code (96 atoms): 1,168 s on 8 vCPUs (AMD EPYC).", "DD-RSH-CAM relaxation, with a search for lower states, in our DFT code (96 atoms): 1,048 s on 8 vCPUs (AMD EPYC).", "DD-RSH-CAM band edges of the host in our DFT code (12 atoms): 36 s on 16 vCPUs (AMD EPYC).", "DD-RSH-CAM relaxation of the host's own cell in our DFT code (12 atoms): 129 s on 8 vCPUs (AMD EPYC).", "DD-RSH-CAM band edges of the host in our DFT code (12 atoms): 186 s on 8 vCPUs (Intel Xeon).", "DD-RSH-CAM relaxation, with a search for lower states, in our DFT code, 8 runs (96 atoms): 35 to 178 s each on one H200.", "HSE06 single point, with a search for lower states, in our DFT code (96 atoms): 12 s on one H200.", "DD-RSH-CAM single point, with a search for lower states, in our DFT code (96 atoms): 20 s on one H200.", "HSE06 single point of a reference in our DFT code, 2 runs (1 to 2 atoms): 16 to 61 s each on 8 vCPUs (AMD EPYC).", "r²SCAN single point, with a search for lower states, in our DFT code, 6 runs (96 atoms): 83 to 237 s each on 8 vCPUs (AMD EPYC, Intel Xeon).", "r²SCAN single point of a reference in our DFT code, 2 runs (1 to 2 atoms): 4 to 7 s each on 8 vCPUs (AMD EPYC).", "G₀W₀ of the host in our DFT code (12 atoms): 14 s on 16 vCPUs (AMD EPYC).", "G₀W₀ of a doped supercell in our DFT code, 3 runs (96 atoms): 90 to 114 s each on 16 vCPUs (AMD EPYC, Intel Xeon)."]}